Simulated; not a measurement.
{"formula": "BaBPO5", "space_group": "P3_221", "property": "surface energy and band edges", "of": {"face": "(1 0 -1 0)", "termination": "half a plane of O, with half a plane of O at 0.89 Å and BaP at 1.11 Å beneath it as cut"}, "method": {"name": "r²SCAN on a slab, with HSE06 for the band edges that are marked so", "program": "dft", "known_error": "In our tests on ten faces, ionisation energies were on average 0.4 eV off in HSE06 and 0.8 in r²SCAN, and up to 1.1 and 1.7 too low (MgO), and seven faces' affinities 0.3 and 0.4 eV off on average, and up to 0.9 and 1.2; the surface energy is untested."}, "notes": ["The band edges are the crystal's own, and leave out the face's states in the gap.", "The cut isn't flat, but goes round some atoms.", "The cut breaks 16.0 Ba–O (2.68 to 2.92 Å) bonds per nm², for the two new faces together.", "The slab is bare and stoichiometric. A learned potential (PET-OMat) chose its cut and starting positions, from which r²SCAN relaxed it, with its middle held. A reconstruction may have been missed.", "The remaining notes are on the crystal's structure and ground state.", "The gap in r²SCAN is typically 20 to 30% too narrow, by our tests."], "caution": "Some of these results are doubtful; see the notes after them.", "structure": {"cell": {"a": 7.136, "c": 6.996}, "sites": [["Ba", "3a", 0.3939, 0, "2/3"], ["B", "3a", 0.9069, 0, "2/3"], ["P", "3b", 0.3891, 0, "1/6"], ["O", "3b", 0.9596, 0, "1/6"], ["O", "6c", 0.1391, 0.3216, 0.9633], ["O", "6c", 0.1433, 0.5702, 0.7006]], "relaxed_in": "r²SCAN", "starting_structure": "a measured one from the Crystallography Open Database", "slab": {"atoms": 72, "thickness_A": 18.5, "surface_cell": {"a": 7.0, "b": 7.14, "gamma": 90.0}}}, "values": {"surface_energy_J_per_m2": 0.55, "ionisation_energy_eV": 7.17, "electron_affinity_eV": 0.77, "ionisation_energy_hse06_eV": 8.02, "electron_affinity_hse06_eV": 0.49, "gap_at_face_eV": 5.58, "filled_surface_states_above_valence_top_eV": 0.44, "empty_surface_states_below_conduction_bottom_eV": 0.38, "tensile_surface_stress_averaged_over_directions_N_per_m": 1.0, "outer_atoms_move_out_from_slab_middle_A": {"O": -0.14}}, "ground_state": {"method": "r²SCAN", "program": "dft", "energy_above_hull_meV_per_atom": 0, "magnetic_order": "none"}, "notes_on_the_results": {"notes": ["The lowest of the face's empty states lies only 1.15 eV under the vacuum level, and so may reach well outside the face.", "The gap is wider than any in our tests, so the band edges may be off by more than in those."]}, "run_times": {"this_property": ["The learned potential PET-OMat, first guess at the structure, which DFT may not use (24 atoms): 15 s on 4 vCPUs (AMD EPYC).", "The learned potential PET-OMat, screening and relaxations of candidate slabs, 3 runs (at most 128 atoms): from 2.5 min (1 face) to 11 min (12 faces) on 16 vCPUs (AMD EPYC), summing to 17 min.", "r²SCAN relaxation in a fixed cell, 6 runs (cell with vacuum): from 37 s (48 atoms, 9 k-points, 7 steps) to 2.6 min (192 atoms, 3 k-points, 6 steps) on 16 vCPUs (AMD EPYC), summing to 7.9 min.", "r²SCAN single point, 13 runs: from 17 s (72 atoms, 6 k-points, cell with vacuum) to 3.6 min (192 atoms, 6 k-points, cell with vacuum) on 16 vCPUs (AMD EPYC), summing to 18 min.", "r²SCAN single point, 4 runs: from 25 s (24 atoms, 36 k-points) to 40 s (24 atoms, 66 k-points) on 4 vCPUs (AMD EPYC), summing to 2.3 min.", "r²SCAN single point with band energies, 3 runs (cell with vacuum): from 2.6 min (120 atoms, 6 k-points, bands at 17 k-points) to 9.3 min (192 atoms, 6 k-points, bands at 11 k-points) on 16 vCPUs, summing to 15 min.", "r²SCAN single point with band energies, 2 runs (24 atoms, bands at 1 k-point): 12 s (18 k-points) and 13 s (3×3×3 k-mesh) on 4 vCPUs (AMD EPYC).", "HSE06 single point (24 atoms, 18 k-points): 18 s on 16 vCPUs (AMD EPYC).", "HSE06 single point, 2 runs (cell with vacuum): 8.4 min (72 atoms, 2 k-points) and 8.7 min (48 atoms, 4 k-points) on 16 vCPUs (AMD EPYC).", "HSE06 single point (120 atoms, 2 k-points, cell with vacuum): 32 min on 32 vCPUs (Intel Xeon).", "Together these used 37 vCPU-hours.", "These runs were for 4 cuts of its faces together."]}}